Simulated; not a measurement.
{"formula": "La2MgGa", "space_group": "P4/mmm", "property": "plasma frequency and Fermi velocity", "method": {"name": "r²SCAN", "program": "The DFT code and BoltzTraP2 26.3.1", "known_error": "In our tests on 28 metals, its plasma frequencies missed the measured ones by 13% in the median and were mostly too high, most of all in the magnets Fe and FeSn, at 1.7 and 2.6 times the measured."}, "notes": ["BoltzTraP2 interpolated the bands from 180 irreducible k-points. The sums over the Fermi surface are at 300 K, without spin–orbit coupling. The plasma frequency is Drude's, unscreened. All electrons are taken to have one mean free path λ, which isn't calculated. Correlations that make electrons heavier are left out."], "values": {"plasma_frequency_eV": 3.08, "rms_fermi_velocity_1e5_m_per_s": 3.01, "resistivity_times_mean_free_path_1e-16_ohm_m2": 17.0, "lowest_plasma_frequency_eV": 2.84, "highest_plasma_frequency_eV": 3.51, "resistivity_times_mean_free_path_along_best_axis_1e-16_ohm_m2": 14.0, "resistivity_times_mean_free_path_along_worst_axis_1e-16_ohm_m2": 19.2}, "structure": {"cell": {"a": 5.418, "c": 3.915}, "sites": [["La", "2e", 0, 0.5, 0.5], ["Mg", "1a", 0, 0, 0], ["Ga", "1c", 0.5, 0.5, 0]], "relaxed_in": "r²SCAN", "starting_structure": "a calculated one from the Alexandria database"}, "ground_state": {"method": "r²SCAN", "program": "dft", "energy_above_hull_meV_per_atom": 73, "magnetic_order": "none"}, "notes_on_the_results": {"notes": ["The plasma frequency is 2.84 eV in the ab plane and 3.51 along c, with a root mean square of 3.08. On their own k-mesh, these sums have 1.15 states per eV and atom at the Fermi level.", "The resistivity times λ is 19.2 × 10⁻¹⁶ Ω m² in the ab plane and 14.0 along c, with a harmonic mean of 17.0.", "The remaining notes are on the crystal's structure and ground state.", "The crystal lies 73 meV per atom above another structure of this formula, one built by analogy with a form of Ba₂MgGa, in space group Cmcm."]}, "run_times": {"this_property": ["r²SCAN single point with band energies, 3 runs (4 atoms, 350 k-points): from 11 s (bands at 74 k-points) to 17 s (bands at 320 k-points) on 4 vCPUs (Intel Xeon), summing to 41 s.", "BoltzTraP2, band interpolation and Boltzmann transport, 2 runs (4 atoms, 5 bands): 2 s (74 irreducible k-points) and 3 s (180 irreducible k-points) on 4 vCPUs (AMD EPYC).", "Together these used 3.1 vCPU-minutes."]}}